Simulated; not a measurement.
{"formula": "Y2Co3Ga", "space_group": "P6_3/mmc", "property": "magnetic ground state among collinear orders", "method": {"name": "r²SCAN", "program": "dft", "known_error": "On metals of V to Ni other than oxides and halides in our tests, it told rightly whether a magnet has a net moment or is an antiferromagnet in 82 of 96, made strong magnets' net moments 14% too large on average, and gave moments to 13 of 22 that have no magnetic order. Its competing phases and elements may have used any of our builds. Put on one zero, their energies agreed within 0.13 meV per atom in nine of ten, but about one magnetic run in fifty ended in another state."}, "notes": ["The moments are spins alone, and a site's is that within a sphere whose radius is about 0.4 of its atom's shortest bond.", "Moments that are too large can reverse the polarisation's sign, as they do in iron.", "r²SCAN puts the magnetic metals Cr, Fe and Co too low in energy beside many of their compounds, so one that has been made can seem unstable, most of all where that element is among its competing phases.", "In our tests r²SCAN made most magnetic metals' net moments too large, a few by over half. A weak moment can be several times too large, and even a large one may not be real."], "caution": "Some of these results are doubtful; see the notes after them.", "values": {"magnetic_order": "ferromagnetic", "kind_of_order_is_decided_in_this_method": true, "net_moment_μB_per_formula_unit": 3.98, "magnetisation_T": 0.47, "site_moments_μB": {"Y": -0.23, "Co": 1.76}, "spin_polarisation_at_fermi_level_percent": -57, "list_of_orders": [{"order": "parallel spins", "energy_meV_per_magnetic_atom": 0}, {"order": "spins opposed in none of the Co–Co pairs at 2.48 Å, none at 2.66 Å and half at 4.62 Å", "energy_meV_per_magnetic_atom": 7.0}, {"order": "spins opposed in none of the Co–Co pairs at 2.48 Å, none at 2.66 Å and all at 4.62 Å", "energy_meV_per_magnetic_atom": 18.8}, {"order": "spins opposed in none of the Co–Co pairs at 2.48 Å, 2/3 at 2.66 Å and 2/3 at 4.62 Å", "energy_meV_per_magnetic_atom": 90}]}, "structure": {"cell": {"a": 5.137, "c": 8.709}, "sites": [["Y", "4f", "1/3", "2/3", 0.0702], ["Co", "6h", 0.8275, 0.655, 0.25], ["Ga", "2a", 0, 0, 0]], "relaxed_in": "r²SCAN", "starting_structure": "a calculated one from the Alexandria database"}, "ground_state": {"method": "r²SCAN", "program": "dft", "energy_above_hull_meV_per_atom": 70}, "notes_on_the_results": {"notes": ["By their coarse meshes of k-points, the list's energies can be several meV off.", "The polarisation is averaged over about 0.1 eV, and is negative since it favours the minority spin.", "This is the lowest state found from 15 collinear starts. The list's distances and energies, per Co, are from rougher runs with fewer k-points, on the structure relaxed from parallel spins. With the two compared states relaxed and with the full k-points, the best other state lies 6.7 meV per Co higher. The list leaves out further states, from +99 up."]}}